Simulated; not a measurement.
{"formula": "MnPd2Zn", "space_group": "I4/mmm", "property": "plasma frequency and Fermi velocity", "method": {"name": "r²SCAN", "program": "The DFT code and BoltzTraP2 26.3.1", "known_error": "In our tests on 28 metals, its plasma frequencies missed the measured ones by 13% in the median and were mostly too high, most of all in the magnets Fe and FeSn, at 1.7 and 2.6 times the measured."}, "notes": ["BoltzTraP2 interpolated the bands from 175 irreducible k-points. The sums over the Fermi surface are at 300 K, without spin–orbit coupling. The plasma frequency is Drude's, unscreened. All electrons are taken to have one mean free path λ, which isn't calculated. Correlations that make electrons heavier are left out.", "These are the figures of the magnetic order that is given, and can change much with that order.", "The remaining notes are on the crystal's structure and ground state.", "r²SCAN can give a metal moments that are too large, or that the real one lacks, and can choose the wrong order."], "structure": {"cell": {"a": 4.063, "c": 6.955}, "sites": [["Mn", "2a", 0, 0, 0], ["Pd", "4d", 0, 0.5, 0.25], ["Zn", "2b", 0, 0, 0.5]], "relaxed_in": "r²SCAN", "starting_structure": "a calculated one from the Open Quantum Materials Database"}, "values": {"plasma_frequency_eV": 3.55, "rms_fermi_velocity_1e5_m_per_s": 6.7, "resistivity_times_mean_free_path_1e-16_ohm_m2": 27.4, "lowest_plasma_frequency_eV": 3.45, "highest_plasma_frequency_eV": 3.73, "resistivity_times_mean_free_path_along_best_axis_1e-16_ohm_m2": 25.4, "resistivity_times_mean_free_path_along_worst_axis_1e-16_ohm_m2": 28.5}, "ground_state": {"method": "r²SCAN", "program": "dft", "energy_above_hull_meV_per_atom": 4, "magnetic_order": "antiferromagnetic"}, "notes_on_the_results": {"notes": ["The plasma frequency is 3.45 eV in the ab plane and 3.73 along c, with a root mean square of 3.55. On their own k-mesh, these sums have 0.15 states per eV and atom at the Fermi level.", "The resistivity times λ is 28.5 × 10⁻¹⁶ Ω m² in the ab plane and 25.4 along c, with a harmonic mean of 27.4."]}, "run_times": {"this_property": ["r²SCAN single point with band energies, 3 runs (8 atoms, 720 k-points, spin-polarised): from 10 s (bands at 75 k-points) to 27 s (bands at 320 k-points) on 16 vCPUs (AMD EPYC), summing to 55 s.", "BoltzTraP2, band interpolation and Boltzmann transport, 2 runs (8 atoms, 12 bands): 14 s (175 irreducible k-points) and 15 s (75 irreducible k-points) on 4 vCPUs (Intel Xeon).", "Together these used 17 vCPU-minutes."]}}